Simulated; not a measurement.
{"formula": "LaEuSe2", "space_group": "R-3m", "property": "band gap", "method": {"name": "HSE06, without phonons or spin–orbit coupling", "program": "dft", "known_error": "In our tests HSE06 left no gap in two magnets that are measured to have one of about 1 eV or more."}, "notes": ["The calculation keeps the crystal's symmetry, so it could miss a gap that needs orbitals or charges to order, or atoms to pair.", "The remaining notes are on the crystal's structure and ground state.", "r²SCAN puts Eu's filled 4f levels too high, which narrows the gap of a compound of divalent Eu or closes it, and its volume can be 5% too small."], "caution": "The crystal's structure or ground state is in some doubt; see the notes after the results.", "structure": {"cell": {"a": 4.279, "c": 21.1}, "sites": [["La", "3a", 0, 0, 0], ["Eu", "3b", 0, 0, 0.5], ["Se", "6c", 0, 0, 0.2488]], "relaxed_in": "r²SCAN+rVV10", "starting_structure": "a calculated one from the Alexandria database"}, "values": {"band_gap_eV": 0.0}, "ground_state": {"method": "r²SCAN+rVV10", "program": "dft", "energy_above_hull_meV_per_atom": 10, "band_gap_eV": 0.0, "magnetic_order": "antiferromagnetic"}, "notes_on_the_results": {"notes": ["The remaining notes are on the crystal's structure and ground state.", "Another structure of this formula, one from OQMD in space group P4/mmm, lies 7 meV per atom below the crystal.", "r²SCAN+rVV10 can choose the wrong magnetic order in a metal."]}, "run_times": {"this_property": ["HSE06 single point with band energies (8 atoms, 100 k-points, bands at 11 k-points, spin-polarised): 2.2 min on 16 vCPUs (Intel Xeon).", "HSE06 single point with band energies (8 atoms, 100 k-points, bands at 11 k-points, spin-polarised): 58 s on 32 vCPUs (Intel Xeon).", "PBEsol+U single point, 2 runs (8 atoms, 16 k-points, spin-polarised): 11 to 19 s each on 4 vCPUs (Intel Xeon).", "PBEsol+U search for the lowest filling of the orbitals (8 atoms, 16 k-points, spin-polarised, light settings): 38 s on 4 vCPUs (Intel Xeon).", "Together these used 71 vCPU-minutes."]}}